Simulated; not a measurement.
{"material": "amorphous SiO₂/largely crystalline HfO₂ with an oxide layer of Pm, at 10.9×10¹⁴ cations/cm²", "family": "thinner and thicker dipole layers between amorphous silica and largely crystalline hafnia", "design": {"dopant": "Pm", "codopant": null, "share": 50, "cations": 12}, "added_cations_1e14_per_cm2": {"Pm": 10.88}, "method": "Learned potentials made this structure. NEP89 quenched the two films, and PET-MAD relaxed them, and then, with every mass set to 25 u, melted the middle of the stack at 5000 K, held it at 3200 K for 4.5 ps, cooled it to 1400 K in 9 ps and then to 100 K, and relaxed it. r²SCAN in our DFT code at 500 eV (PAW, Γ point, dipole correction) then relaxed it for up to 12 steps, towards 0.12 eV/Å. Atoms tagged 0 stayed where the potentials put them, and those tagged 2 moved as one body. The undoped stacks' and crystalline oxides' values were calculated beforehand in our DFT code, with the same PAW files. A threshold shift is the vacuum step of a blank, which is the same stack with a layer of HfO₂, less this stack's. The learned potential is poor for open 4f shells, so it melted La in place of Pm, and only the DFT relaxation tells the two apart. There Pm is trivalent, with its 4f electrons held in the core, so their levels are left out of the gap. The blank's layer has as many cations as this one. What HSE06 adds to the blank is taken from a blank with eight. No cell was tested for whether bonds still join the silica to the hafnia.", "check_against_measurements": "At this dose the method failed its check. With La, Al and Y, mean shifts from the blank were 0.37 V off, where predicting no shift gives 0.29, though the three came out in the measured order. From the stack with no layer, which wasn't the check's zero, they were 0.20 V off. The measured values were interpolated or scaled from other doses, and the other elements and quantities are unchecked at this one. No measured shift was compared for Pm.", "limits": "There is no silicon channel, gate metal or fixed charge, and the layer was put at the interface by hand. The potentials have no explicit long-range electrostatics. PET-MAD's energies favour large dipoles more than r²SCAN's do, so it probably exaggerates differences between layers. The slab's free faces can set its gap. The melt's height is fixed by an assumed volume for each oxide, which the added thickness mostly repeats.", "note": "This is one small glass. Its step scatters from glass to glass by 0.6 to 1.2 V, depending on the layer, so only the mean of many is a prediction. A state's shares are as our DFT code divides it among the atoms, and another division would give other shares.", "caution": "Some of these results are doubtful; see the notes after them.", "zero_of_the_shifts": "The blank only adds HfO₂ to HfO₂, which should shift nothing, yet its vacuum step lies 0.41 ± 0.05 V from that of the stack with no layer, for an unknown cause. So the zero of these shifts is unsure by about that much, and those from the blank were mostly more negative than the measured ones.", "threshold_shift_of_all_cells_V": {"mean": -0.833, "standard_error": 0.078, "cells": 128, "mean_from_the_stack_with_no_layer": -0.423}, "r2SCAN": {"vacuum_step_hafnia_less_silica_eV": -0.334, "slab_gap_eV": 3.919, "highest_filled_state_shares": {"Si": 0.0, "O": 0.95, "Hf": 0.01, "Pm": 0.04}, "lowest_empty_state_shares": {"Si": 0.0, "O": 0.41, "Hf": 0.59, "Pm": 0.0}, "threshold_shift_V": -1.014, "largest_force_left_eV_per_angstrom": 0.918, "dopants": {"Pm": {"effective_coordination_number": 5.44, "oxygen_bond_angstrom": 2.369, "share_of_its_oxygens_on_Si": 0.43, "share_of_its_oxygens_on_Hf": 0.5}}, "Si_O_Si_bridges": 41, "oxygens_on_one_Si": 14, "O_O_bonds": 0}, "structure_from_the_learned_potentials": {"cell_angstrom": [10.5, 10.5, 31.0], "elements": "Si O Si Si Si O O O O Si O O Si O O O O O Si O O Si O O Si Si O Si O Si O O O O Si O O Si O Si O O O Si Si O Si Si Si O Si O O O Si O O O O O O O O Si O O O O O Si O O O Hf Hf Hf Hf Hf Hf O Hf O Hf O O O O O Hf Hf O O O O Hf O O O Hf O O O O O Hf O O O O Hf Hf Hf Hf O O O O O O O O Hf O Hf O O O Hf O O O O Hf O O O O Hf O Hf O O Hf O Pm O O Pm Pm Pm O O O O O Pm O O O Pm O Pm O Pm O O O O O Pm Pm Pm Pm O", "tags": "111101100011101111100011001001100010010001111001001111000110010000110111121221211111212122211222211112121211212212112211112112211122112222221222111111111111111111111111111111", "positions_angstrom": [[8.979, 8.426, 11.997], [9.542, 9.938, 12.038], [7.836, 6.257, 16.952], [2.19, 7.098, 9.596], [8.864, 7.868, 6.487], [10.381, 1.773, 12.507], [1.267, 5.823, 10.018], [5.533, 2.681, 6.824], [7.373, 4.471, 6.184], [2.384, 2.802, 9.04], [8.145, 7.854, 17.24], [9.505, 4.273, 10.404], [6.111, 7.77, 11.748], [10.433, 10.126, 8.715], [5.842, 1.487, 10.465], [9.028, 1.21, 10.023], [9.001, 7.943, 10.45], [3.319, 1.768, 9.883], [7.816, 7.42, 9.487], [9.747, 3.645, 5.535], [7.304, 3.575, 8.628], [9.928, 2.061, 5.916], [7.019, 3.003, 17.43], [4.187, 9.874, 10.285], [4.35, 5.27, 8.944], [6.373, 3.944, 7.335], [2.396, 8.036, 10.916], [0.784, 9.171, 7.703], [3.167, 4.187, 8.825], [1.632, 6.453, 16.215], [0.84, 4.556, 12.348], [6.188, 0.344, 5.806], [8.029, 0.079, 7.651], [1.421, 7.861, 8.389], [0.585, 4.529, 10.782], [2.064, 2.247, 7.576], [4.922, 0.519, 8.158], [5.475, 4.802, 11.852], [10.311, 8.581, 6.566], [8.949, 4.845, 6.317], [3.718, 6.763, 9.024], [2.653, 10.119, 12.509], [7.363, 8.522, 12.49], [8.512, 4.547, 9.17], [4.619, 0.79, 9.698], [1.906, 10.106, 7.02], [2.13, 1.106, 6.443], [9.246, 1.024, 11.664], [5.07, 1.144, 6.658], [5.334, 5.141, 7.676], [6.319, 2.012, 11.947], [8.791, 5.435, 17.999], [6.619, 3.64, 11.938], [7.675, 5.841, 9.61], [7.746, 10.481, 6.045], [3.649, 1.097, 5.86], [9.071, 6.394, 5.812], [5.129, 4.962, 10.294], [4.678, 8.324, 12.245], [9.815, 1.931, 7.544], [0.899, 1.515, 5.445], [7.757, 1.346, 12.265], [9.45, 4.824, 7.874], [9.256, 0.728, 8.483], [8.181, 7.773, 7.972], [7.981, 8.925, 5.605], [0.25, 6.986, 15.524], [6.179, 6.235, 12.328], [8.751, 1.072, 5.328], [3.434, 9.167, 11.518], [6.412, 7.942, 10.154], [1.256, 3.146, 10.135], [1.958, 9.215, 21.454], [7.012, 8.952, 25.243], [3.02, 0.358, 17.128], [8.762, 6.368, 24.144], [5.26, 1.116, 24.141], [3.505, 2.758, 21.729], [5.26, 6.365, 24.145], [4.583, 4.298, 15.823], [6.832, 2.967, 21.678], [6.878, 1.716, 20.074], [8.658, 0.337, 20.302], [2.368, 9.975, 15.563], [1.759, 10.247, 25.612], [8.729, 1.896, 21.956], [0.015, 4.959, 23.665], [5.309, 6.873, 22.144], [0.012, 8.954, 25.244], [1.76, 6.366, 24.148], [0.008, 10.208, 23.66], [1.726, 6.766, 22.003], [4.268, 1.828, 16.548], [3.509, 10.203, 23.657], [0.012, 3.702, 25.246], [7.012, 2.229, 23.854], [1.759, 2.552, 25.669], [8.804, 6.659, 22.016], [8.721, 5.847, 20.116], [5.289, 1.492, 22.085], [1.978, 3.939, 21.377], [8.762, 7.803, 25.671], [10.12, 9.614, 15.505], [5.26, 10.244, 25.614], [6.899, 8.189, 21.596], [0.012, 7.485, 23.854], [10.171, 4.381, 20.265], [8.992, 0.495, 18.354], [8.759, 10.245, 25.618], [3.549, 7.815, 21.604], [8.762, 1.117, 24.143], [3.512, 8.952, 25.242], [0.021, 8.198, 21.628], [1.761, 7.806, 25.672], [3.172, 4.138, 18.295], [3.452, 1.432, 20.17], [7.013, 10.202, 23.658], [3.51, 7.478, 23.856], [7.0, 9.655, 19.948], [10.372, 9.703, 20.186], [10.342, 7.167, 19.899], [5.307, 0.396, 20.185], [0.011, 2.236, 23.851], [1.604, 0.328, 20.311], [7.538, 4.241, 20.366], [7.012, 7.479, 23.854], [8.758, 4.994, 25.615], [2.834, 3.374, 16.41], [5.028, 3.827, 21.063], [5.716, 8.288, 15.88], [5.261, 2.552, 25.668], [3.507, 4.951, 23.662], [0.178, 3.01, 21.641], [1.684, 7.074, 17.686], [7.009, 4.953, 23.66], [3.51, 2.229, 23.854], [5.259, 4.994, 25.618], [3.51, 3.701, 25.245], [8.763, 2.553, 25.671], [1.758, 1.118, 24.14], [1.699, 1.518, 22.095], [5.261, 7.804, 25.668], [7.011, 3.7, 25.243], [1.761, 4.995, 25.624], [5.666, 8.143, 18.247], [7.904, 5.934, 15.358], [1.408, 4.85, 16.149], [1.328, 8.664, 14.08], [10.488, 1.354, 15.01], [5.479, 4.124, 18.612], [5.009, 9.262, 21.318], [3.724, 7.063, 19.819], [0.088, 1.76, 20.098], [6.259, 5.99, 17.374], [9.464, 3.24, 15.689], [7.824, 9.055, 15.083], [2.805, 6.947, 15.193], [7.817, 0.723, 15.204], [4.666, 10.251, 18.394], [1.848, 5.622, 19.602], [7.077, 7.06, 19.976], [9.182, 2.887, 18.012], [2.025, 2.685, 14.561], [10.384, 8.822, 17.83], [9.746, 7.529, 13.048], [1.594, 1.83, 17.08], [8.675, 9.208, 21.809], [4.212, 4.53, 12.77], [1.889, 9.98, 18.547], [6.26, 2.32, 15.383], [2.745, 2.508, 12.594], [9.976, 5.079, 14.38], [5.058, 6.284, 14.936], [5.178, 1.747, 13.037]]}, "structure_after_r2SCAN": {"cell_angstrom": [10.5, 10.5, 31.0], "elements": "Si O Si Si Si O O O O Si O O Si O O O O O Si O O Si O O Si Si O Si O Si O O O O Si O O Si O Si O O O Si Si O Si Si Si O Si O O O Si O O O O O O O O Si O O O O O Si O O O Hf Hf Hf Hf Hf Hf O Hf O Hf O O O O O Hf Hf O O O O Hf O O O Hf O O O O O Hf O O O O Hf Hf Hf Hf O O O O O O O O Hf O Hf O O O Hf O O O O Hf O O O O Hf O Hf O O Hf O Pm O O Pm Pm Pm O O O O O Pm O O O Pm O Pm O Pm O O O O O Pm Pm Pm Pm O", "tags": "111101100011101111100011001001100010010001111001001111000110010000110111121221211111212122211222211112121211212212112211112112211122112222221222111111111111111111111111111111", "positions_angstrom": [[8.918, 8.512, 11.911], [9.418, 10.012, 12.169], [7.838, 4.892, 16.478], [2.182, 7.09, 9.608], [8.864, 7.868, 6.487], [10.169, 1.914, 12.571], [1.261, 5.794, 10.028], [5.533, 2.681, 6.824], [7.373, 4.471, 6.184], [2.384, 2.802, 9.04], [8.267, 6.501, 16.737], [9.528, 4.219, 10.404], [5.995, 7.74, 11.788], [10.433, 10.126, 8.715], [5.875, 1.459, 10.335], [8.971, 1.178, 10.042], [8.876, 8.231, 10.336], [3.324, 1.779, 9.892], [7.757, 7.456, 9.484], [9.747, 3.645, 5.535], [7.304, 3.575, 8.628], [9.928, 2.061, 5.916], [6.551, 2.101, 17.23], [4.093, 9.864, 10.265], [4.35, 5.27, 8.944], [6.373, 3.944, 7.335], [2.358, 7.983, 10.963], [0.784, 9.171, 7.703], [3.167, 4.187, 8.825], [1.646, 5.39, 16.081], [0.99, 4.396, 12.337], [6.188, 0.344, 5.806], [8.029, 0.079, 7.651], [1.421, 7.861, 8.389], [0.6, 4.482, 10.795], [2.064, 2.247, 7.576], [4.922, 0.519, 8.158], [5.404, 4.751, 11.737], [10.311, 8.581, 6.566], [8.949, 4.845, 6.317], [3.718, 6.763, 9.024], [2.432, 10.191, 12.396], [7.316, 8.429, 12.476], [8.528, 4.544, 9.184], [4.588, 0.755, 9.687], [1.906, 10.106, 7.02], [2.13, 1.106, 6.443], [9.111, 1.07, 11.715], [5.07, 1.144, 6.658], [5.334, 5.141, 7.676], [6.2, 1.967, 11.847], [8.568, 4.006, 17.633], [6.499, 3.581, 11.908], [7.791, 5.879, 9.675], [7.746, 10.481, 6.045], [3.649, 1.097, 5.86], [9.071, 6.394, 5.812], [5.252, 4.964, 10.193], [4.596, 8.386, 12.232], [9.815, 1.931, 7.544], [0.899, 1.515, 5.445], [7.598, 1.317, 12.316], [9.45, 4.824, 7.874], [9.256, 0.728, 8.483], [8.181, 7.773, 7.972], [7.981, 8.925, 5.605], [0.347, 5.75, 15.137], [5.977, 6.184, 12.349], [8.751, 1.072, 5.328], [3.324, 9.215, 11.54], [6.313, 7.842, 10.176], [1.259, 3.098, 10.135], [1.936, 7.722, 20.919], [6.894, 7.501, 24.798], [3.108, -0.876, 16.702], [8.644, 4.917, 23.699], [5.142, -0.334, 23.696], [3.385, 1.33, 21.259], [5.142, 4.915, 23.7], [4.444, 3.22, 15.292], [6.741, 1.465, 21.239], [6.83, 0.217, 19.658], [8.593, -1.158, 20.002], [2.461, 8.898, 15.072], [1.641, 8.796, 25.167], [8.634, 0.422, 21.56], [-0.103, 3.509, 23.219], [5.229, 5.353, 21.698], [-0.107, 7.504, 24.798], [1.642, 4.916, 23.703], [-0.11, 8.758, 23.214], [1.578, 5.294, 21.558], [4.253, 0.618, 15.984], [3.391, 8.753, 23.212], [-0.107, 2.252, 24.8], [6.894, 0.779, 23.408], [1.64, 1.102, 25.224], [8.642, 5.216, 21.566], [8.692, 4.373, 19.677], [5.18, 0.032, 21.645], [1.886, 2.486, 20.78], [8.644, 6.353, 25.225], [10.263, 8.558, 15.316], [5.142, 8.794, 25.169], [6.796, 6.681, 21.168], [-0.106, 6.034, 23.408], [10.079, 2.945, 19.823], [8.766, -1.177, 18.007], [8.641, 8.795, 25.173], [3.435, 6.268, 21.146], [8.644, -0.334, 23.698], [3.393, 7.502, 24.797], [-0.03, 6.704, 21.183], [1.643, 6.356, 25.227], [3.371, 2.861, 18.06], [3.366, -0.031, 19.746], [6.895, 8.752, 23.213], [3.392, 6.028, 23.411], [6.896, 8.183, 19.629], [10.321, 8.241, 19.804], [10.235, 5.718, 19.448], [5.199, -1.071, 19.803], [-0.108, 0.786, 23.405], [1.512, -1.089, 19.865], [7.432, 2.812, 19.995], [6.894, 6.028, 23.409], [8.64, 3.544, 25.17], [2.957, 2.268, 16.214], [4.962, 2.388, 20.73], [5.93, 7.325, 15.416], [5.143, 1.102, 25.222], [3.389, 3.501, 23.217], [0.083, 1.564, 21.164], [1.597, 6.087, 17.511], [6.89, 3.502, 23.214], [3.392, 0.779, 23.409], [5.141, 3.543, 25.172], [3.391, 2.25, 24.8], [8.644, 1.103, 25.226], [1.64, -0.332, 23.694], [1.599, 0.108, 21.654], [5.143, 6.353, 25.223], [6.893, 2.25, 24.798], [1.643, 3.545, 25.179], [6.116, 7.085, 17.68], [8.04, 4.357, 14.991], [1.481, 3.803, 16.389], [1.283, 7.444, 13.896], [10.936, 0.259, 14.831], [5.476, 3.588, 18.707], [4.862, 7.74, 20.865], [3.656, 5.284, 19.485], [-0.078, 0.273, 19.677], [6.182, 4.935, 16.82], [9.689, 1.819, 15.73], [7.955, 8.294, 14.93], [2.88, 5.891, 15.122], [7.682, -0.144, 15.483], [4.649, 8.836, 17.97], [1.703, 4.165, 19.014], [6.919, 5.572, 19.483], [8.54, 1.232, 17.565], [1.786, 2.177, 14.36], [10.294, 7.585, 17.511], [9.711, 7.478, 12.776], [1.727, 0.659, 16.634], [8.589, 7.74, 21.388], [4.074, 4.422, 12.506], [1.696, 8.875, 18.004], [6.104, 1.454, 15.136], [2.693, 2.322, 12.4], [10.25, 3.563, 14.399], [4.996, 5.311, 14.72], [4.965, 1.598, 12.792]]}, "notes_on_the_results": {"known_limit": "Where our DFT code holds a lanthanide's 4f shell in the core, it uses pslibrary's PAW files with an added f projector. That projector was set by agreement with VASP, so a repeat in VASP isn't wholly independent. "}, "run_times": ["melt and quench of 2 cells with the learned potential PET-MAD, 64 runs (174 atoms): 4,081 to 6,000 s each on 4 vCPUs (AMD EPYC).", "r²SCAN relaxation in our DFT code, 128 runs (174 atoms): 169 to 997 s each on 16 vCPUs (AMD EPYC, Intel Xeon).", "HSE06 single point in our DFT code, 4 runs (174 atoms): 548 to 1,548 s each on 16 vCPUs (AMD EPYC, Intel Xeon)."]}